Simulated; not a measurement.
{"formula": "CaSnO3", "space_group": "Pnma", "property": "relaxed structure and formation energy", "method": {"name": "r²SCAN", "program": "dft", "known_error": "On oxides and halides in our tests, it missed measured formation enthalpies by 0.07 eV per atom and volumes by 1% on average. Its competing phases and elements may have used one too. Put on one zero, their energies agreed within 0.13 meV per atom in nine of ten, but about one magnetic run in fifty ended in another state."}, "notes": ["A learned potential took the relaxation's first steps, and DFT finished it. No distortion of lower symmetry was looked for, except any that an order of spins or orbitals brings, so the crystal may be unstable against one.", "The values with spin–orbit coupling rest on a further run, with no atom moved. All the others leave it out.", "The hull is built from a list of measured and predicted phases of these elements, in the same method. Most of those were relaxed by a learned potential and then loosely by DFT, which in a few left the potential's cell as it was.", "A label such as O1 counts that element's sites, in the structure's order.", "The formation energy is relative to fcc Ca, grey Sn and O₂ molecules.", "The gap in r²SCAN is typically 20 to 30% too narrow, by our tests."], "structure": {"cell": {"a": 5.684, "b": 7.894, "c": 5.513}, "sites": [["Ca", "4c", 0.0533, 0.25, 0.4859], ["Sn", "4a", 0, 0, 0], ["O", "4c", 0.4614, 0.25, 0.6036], ["O", "8d", 0.2013, 0.5543, 0.6979]], "relaxed_in": "r²SCAN", "before_relaxation": {"source": "a measured one from the Crystallography Open Database", "space_group": "Pnma", "cell": {"a": 5.681, "b": 7.906, "c": 5.532}, "sites": [["Ca", "4c", 0.0509, 0.25, 0.4869], ["Sn", "4a", 0, 0, 0], ["O", "4c", 0.4615, 0.25, 0.5994], ["O", "8d", 0.2019, 0.5514, 0.6992]]}}, "values": {"formation_energy_eV_per_atom": -2.5, "energy_above_hull_meV_per_atom": 0, "cohesive_energy_eV_per_atom": 5.27, "band_gap_eV": 3.25, "gap_is_direct": false, "least_direct_gap_eV": 3.37, "density_g_per_cm3": 5.55, "volume_Å3_per_atom": 12.37, "magnetic_order": "none", "formation_energy_with_spin_orbit_eV_per_atom": -2.495, "band_gap_with_spin_orbit_eV": 3.25, "least_direct_gap_with_spin_orbit_eV": 3.37, "dimensions_of_bonding": 3, "is_polar": false, "nearest_neighbours_Å": {"Sn–O": 2.06, "Ca–O": 2.32}, "neighbours": {"Ca": "8 O at 2.32 to 2.80 Å [1 more O at 3.29 Å]", "Sn": "6 O (2 at 2.06 and 4 at 2.07 Å) [SnO₆ octahedron]", "O1": "2 Sn at 2.07 Å (146° apart) and 2 Ca at 2.32 and 2.41 Å", "O2": "2 Sn at 2.06 and 2.07 Å (147° apart) and 3 Ca (1 at 2.35, 1 at 2.62 and 1 at 2.80 Å)"}, "shortest_distances_of_other_pairs_Å": {"Ca–Sn": 3.22, "Ca–Ca": 3.85, "Sn–Sn": 3.95}, "lowest_mixture_of_other_formulas": [{"formula": "Ca2Sn3O8", "space_group": "C2/m", "share_of_atoms": 0.65, "formation_energy_eV_per_atom": -2.338, "structure_is_from": "the Materials Project"}, {"formula": "Ca2SnO4", "space_group": "Pbam", "share_of_atoms": 0.35, "formation_energy_eV_per_atom": -2.732, "structure_is_from": "the Materials Project"}], "energy_above_that_mixture_meV_per_atom": -24}, "measured": ["Measured at an unlisted temperature: a = 5.681 Å, b = 7.906 Å and c = 5.532 Å (Vegas et al., Acta Crystallographica B, 1986; COD 9015404). The relaxed volume is 0.4% smaller. In the measured cell, the relaxed fractional coordinates put every atom within 0.03 Å of its measured place.", "The measured optical gap is 4.44 eV, at an unstated temperature, taken here to be of the form with space group Pnma (quoted by Lee et al., arXiv:1707.09778, 2017).", "The measured bulk modulus is 162.6 GPa, at room temperature, by x-ray diffraction under pressure, on a single crystal (Kung et al., Physics and Chemistry of Minerals, 2001).", "The measured isotropic shear modulus is 89.3 GPa, at room temperature, by ultrasonic interferometry, on a polycrystal (Kung et al., Physics and Chemistry of Minerals, 2001).", "Measured: band gap 4.4 eV (orthorhombic perovskite).", "Measured: band gap 4.4 eV (powder, diffuse reflectance).", "Measured: density 5.572 g/cm³ (perovskite type, X-ray cell volume).", "Measured: volume 12.42 Å³/atom (diffraction)."], "notes_on_the_results": {"notes": ["Through its 8 O, Ca shares faces with 2 Sn, edges with 4 Ca and 4 Sn, and corners with 6 Ca and 2 Sn. Through its 6 O, Sn shares faces with 2 Ca, edges with 4 Ca, and corners with 2 Ca and 6 Sn (Sn–O–Sn 146 to 147°).", "Another structure of this formula, a measured one (COD 1004020) in space group R-3, lies 13 meV per atom above the crystal.", "The relaxed crystal is itself among the listed phases, one from the Materials Project, and the Materials Project or the COD lists a sample in its space group.", "No moments survive from a start with parallel spins.", "The band gap is indirect, from the zone-boundary point k = (0.5, 0, 0.5) to Γ. The least direct gap lies at Γ. Here k is in the reciprocal axes of the conventional cell."]}, "run_times": {"relaxation_and_ground_state": ["r²SCAN single point, 3 runs (20 atoms): from 10 s (36 k-points, spin-polarised) to 52 s (150 k-points) on 4 vCPUs, summing to 72 s.", "r²SCAN relaxation (20 atoms, 36 k-points, 5 steps): 17 s on 4 vCPUs (Intel Xeon).", "r²SCAN single point with band energies (20 atoms, 36 k-points, bands at 71 k-points): 7 s on 16 vCPUs (AMD EPYC).", "r²SCAN single point with band energies (20 atoms, 36 k-points, bands at 8 k-points): 17 s on 4 vCPUs (Intel Xeon).", "r²SCAN+SOC single point with band energies (20 atoms, 24 k-points, bands at 13 k-points): 12 s on 16 vCPUs (AMD EPYC).", "Together these used 12 vCPU-minutes."]}}